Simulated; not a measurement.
{"formula": "Ba2InMoO6", "space_group": "R-3m", "property": "band gap and magnetic moments under pressure", "method": {"name": "r²SCAN+U (U = 2.7 eV on Mo), from cells of slightly less and more volume with the shape and atoms relaxed, at 0 K", "program": "dft", "known_error": "In our tests of r²SCAN on nine mostly stiff crystals without moments, the gap's dE/d ln V was on average 1.0 eV from the measured one and its dE/dP 7 meV per GPa, though a soft crystal's error per GPa can be many times that, and those tests say nothing of a magnet's slopes."}, "notes": ["The remaining notes are on the crystal's structure and ground state.", "The gap in r²SCAN+U may be too narrow, but a U on Mo or W can also open a gap in a crystal that is really a metal.", "r²SCAN+U can choose the wrong magnetic order, or give one to a crystal that really has none.", "A U can give moments to a compound with one d electron that really has none, as it does the metal SrVO₃, and VO₂, whose ions really pair."], "caution": "Some of these results are doubtful; see the notes after them.", "structure": {"cell": {"a": 5.946, "c": 29.203}, "sites": [["Ba", "6c", 0, 0, 0.1303], ["Ba", "6c", 0, 0, 0.2816], ["In", "6c", 0, 0, 0.4054], ["Mo", "3a", 0, 0, 0], ["Mo", "3b", 0, 0, 0.5], ["O", "18h", 0.1551, 0.8449, 0.4597], ["O", "18h", 0.1566, 0.8434, 0.0382]], "relaxed_in": "r²SCAN+U (U = 2.7 eV on Mo)", "starting_structure": "a calculated one from the Alexandria database"}, "values": {"gap_slope_with_pressure_meV_per_GPa": -8.6, "gap_slope_with_log_volume_eV": 1.04, "least_direct_gap_slope_with_log_volume_eV": 1.04, "log_moment_slope_with_log_volume": 0.18, "hydrostatic_bulk_modulus_GPa": 122}, "ground_state": {"method": "r²SCAN+U", "program": "dft", "energy_above_hull_meV_per_atom": 73, "band_gap_eV": 1.08, "magnetic_order": "ferromagnetic"}, "notes_on_the_results": {"notes": ["With 2% less and more volume (steps of 0.02 in ln V), and the shape and atoms relaxed, in the same magnetic order, the pressure changes by +2.55 and −2.33 GPa, which is a bulk modulus of 122 GPa. Each 1% of volume changes a by 0.36% and c by 0.29%.", "The r²SCAN+U gap changes by −22 meV when squeezed and by +20 meV when stretched, so dE/d ln V is 1.04 eV and dE/dP is −8.6 meV per GPa.", "The least direct gap changes by −22 meV when squeezed and by +20 meV when stretched, so its dE/d ln V is 1.04 eV and its dE/dP is −8.5 meV per GPa.", "The integral of the spin density's size, which is 0.11 μB per atom, changes by −0.34% when squeezed and by +0.37% when stretched, so d ln m/d ln V is 0.18. The net moment doesn't change.", "A small strain leads to a lower energy, so the structure may be unstable, and these results are for it with its symmetry kept."]}, "run_times": {"this_property": ["r²SCAN+U relaxation in a fixed cell, 5 runs (20 atoms, 196 k-points, spin-polarised): from 18 s (4 steps) to 51 s (5 steps) on 16 vCPUs, summing to 3.0 min.", "r²SCAN+U single point with band energies, 3 runs (20 atoms, 196 k-points, spin-polarised): from 11 s (bands at 25 k-points) to 27 s (bands at 24 k-points) on 16 vCPUs, summing to 62 s.", "Together these used 65 vCPU-minutes."]}}